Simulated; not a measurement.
{"formula": "PbMgCdO4", "space_group": "Imma", "property": "effective masses", "method": {"name": "r²SCAN without spin–orbit coupling or phonons, as the bare bands' conductivity masses, averaged over each edge's carriers at 300 K", "program": "The DFT code and BoltzTraP2 26.3.1", "known_error": "We have no test on bands as narrow as its holes', whose masses depend strongly on the functional, and whose real carriers often hop as small polarons, while in our tests the electrons' masses of 12 semiconductors were 8% off HSE06's."}, "notes": ["A carrier's mass is the harmonic mean over directions.", "The distance to the next band is the least at one k-point, among the states within 0.1 eV of the edge.", "The remaining notes are on the crystal's structure and ground state.", "The gap of an oxide of Zn, Cd, In or tetravalent Sn in r²SCAN is often half the real one."], "structure": {"cell": {"a": 6.329, "b": 6.625, "c": 8.975}, "sites": [["Pb", "4a", 0, 0, 0], ["Mg", "4c", 0.25, 0.25, 0.25], ["Cd", "4e", 0, 0.25, 0.6416], ["O", "8h", 0, 0.0352, 0.2362], ["O", "8i", 0.2309, 0.25, 0.0129]], "relaxed_in": "r²SCAN", "starting_structure": "a calculated one from the Alexandria database"}, "values": {"electron_mass_mₑ": 0.24, "electron_masses_by_direction_mₑ": {"along c": 0.22, "along a": 0.24, "along b": 0.26}, "electron_density_of_states_mass_mₑ": 0.23, "effective_density_of_conduction_states_at_300_K_per_cm3": 2.8e+18, "conduction_bottom_at": "Γ", "distance_to_the_next_conduction_band_eV": 2.31, "hole_mass_mₑ": 4.5, "hole_masses_by_direction_mₑ": {"along c": 4.1, "along b": 4.7, "along a": 4.8}, "hole_density_of_states_mass_mₑ": 10, "effective_density_of_valence_states_at_300_K_per_cm3": 8.1e+20, "valence_top_at": "Γ", "distance_to_the_next_valence_band_eV": 0.0}, "ground_state": {"method": "r²SCAN", "program": "dft", "energy_above_hull_meV_per_atom": 2, "magnetic_order": "none"}, "run_times": {"this_property": ["r²SCAN single point with band energies (14 atoms, 48 k-points, bands at 58 k-points): 16 s on 4 vCPUs (AMD EPYC).", "r²SCAN single point with band energies, 5 runs (14 atoms, 48 k-points): from 11 s (bands at 109 k-points) to 31 s (bands at 320 k-points) on 16 vCPUs, summing to 82 s.", "BoltzTraP2, band interpolation and Boltzmann transport (14 atoms, 10 bands, 680 irreducible k-points): 26 s on 4 vCPUs (AMD EPYC).", "Together these used 25 vCPU-minutes."]}}